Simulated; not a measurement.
{"formula": "ZnZrN2", "space_group": "P3m1", "property": "surface energy and band edges", "of": {"face": "(2 0 -2 1)", "terminations": ["N, with Zn at 0.50 Å beneath it as cut", "N, with Zr at 0.56 Å beneath it as cut"]}, "method": {"name": "r²SCAN on a slab", "program": "dft"}, "notes": ["The cut parts a slightly buckled plane of atoms, and a face that ends in the whole plane can have very different values.", "The cut breaks 11.2 Zr–N (2.13 to 2.33 Å) and 8.4 Zn–N (2.14 Å) bonds per nm², for the two new faces together.", "The slab's two sides differ, so its energy and stress are their means, and any pair of numbers is in the order of the terminations.", "The slab is bare and stoichiometric. A learned potential (PET-OMat) chose its cut.", "The remaining notes are on the crystal's structure and ground state.", "The gap in r²SCAN is typically 20 to 30% too narrow, by our tests."], "caution": "Some of these results are doubtful; see the notes after them.", "values": {"mean_surface_energy_J_per_m2": null, "ionisation_energy_eV": null, "electron_affinity_eV": null}, "structure": {"cell": {"a": 3.279, "c": 5.274}, "sites": [["Zn", "1a", 0, 0, 0], ["Zr", "1b", "1/3", "2/3", 0.4479], ["N", "1a", 0, 0, 0.6332], ["N", "1c", "2/3", "1/3", 0.1898]], "relaxed_in": "r²SCAN", "starting_structure": "a calculated one from the Materials Project", "slab": {"atoms": 48, "thickness_A": 16.5, "surface_cell": {"a": 3.28, "b": 11.05, "gamma": 81.5}}}, "ground_state": {"method": "r²SCAN", "program": "dft", "energy_above_hull_meV_per_atom": 0, "magnetic_order": "none"}, "notes_on_the_results": {"notes": ["As cut, the slab has an electric field inside, from a polar cut or from charge that passes between its sides, and it wasn't relaxed. Another termination of this face needn't have one. Such a field tilts a slab's levels, and makes its energy depend on its thickness. So its figures are unreliable, and none is given as a value."], "on_the_method": {"known_error": "None applies, since it gives no value."}}, "run_times": {"this_property": ["The learned potential PET-OMat, first guess at the structure, which DFT may not use (4 atoms): 9 s on 4 vCPUs (AMD EPYC).", "The learned potential PET-OMat, screening and relaxations of candidate slabs, 5 runs (at most 128 atoms): from 33 s (1 face) to 4.7 min (12 faces) on 16 vCPUs, summing to 8.5 min.", "r²SCAN single point, 9 runs: from 15 s (40 atoms, 21 k-points, cell with vacuum) to 2.1 min (32 atoms, 153 k-points, cell with vacuum) on 16 vCPUs (AMD EPYC), summing to 8.4 min.", "r²SCAN single point, 9 runs: from 5 s (4 atoms, 240 k-points) to 63 s (4 atoms, 4,080 k-points) on 4 vCPUs, summing to 3.6 min.", "r²SCAN relaxation in a fixed cell, 2 runs (12 k-points, cell with vacuum): 14 s (28 atoms, 5 steps) and 22 s (44 atoms, 6 steps) on 16 vCPUs (AMD EPYC).", "r²SCAN single point with band energies (44 atoms, 16 k-points, bands at 38 k-points, cell with vacuum): 57 s on 16 vCPUs (AMD EPYC).", "r²SCAN single point with band energies, 2 runs (4 atoms, bands at 1 k-point): 5 s (240 k-points) and 5 s (196 k-points) on 4 vCPUs (AMD EPYC).", "HSE06 single point with band energies, 2 runs (4 atoms, 240 k-points): 7 s (bands at 1 k-point) and 10 s (bands at 2 k-points) on 16 vCPUs (AMD EPYC).", "HSE06 single point (28 atoms, 9 k-points, cell with vacuum): 3.5 min on 16 vCPUs (AMD EPYC).", "Together these used 6.2 vCPU-hours.", "These runs were for 5 cuts of its faces together."]}}